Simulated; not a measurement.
{"formula": "Hf2VNi", "space_group": "P4/mmm", "property": "magnetocrystalline anisotropy and orbital moments", "method": {"name": "r²SCAN with spin–orbit coupling, in the projected form, by second variation, summed by tetrahedra", "program": "dft", "known_error": "On 20 ferromagnetic metals in our tests, given their measured structures and orders, it had the measured easy direction for 16 and the anisotropy constant within a factor of two for 10, but another order can reverse its sign. r²SCAN has no unique form for spins that can tilt. On 60 random magnets with small cells, in the DFT code but with smearing, older PAW data and coarser k-meshes, the spin–orbit part in its multicollinear form, which we trust less, differed from the projected form's by a median of 21%, and had the other sign for 6. In the projected form, second variation came within 10% of self-consistent runs for 56 of the 58 of those that had both."}, "notes": ["In the calculated order, spins are opposed in all of the V–V pairs at 3.26 Å and in none at 4.60 Å. The real crystal's pattern can be another.", "With so heavy an element, second variation can be a third off a self-consistent result.", "The anisotropy is for 0 K, and includes the dipolar energy. We haven't tested the orbital moments against measurements.", "The remaining notes are on the crystal's structure and ground state.", "r²SCAN can give a metal moments that are too large, or that the real one lacks, and can choose the wrong order."], "values": {"anisotropy_constant_MJ_per_m3": 2.63, "anisotropy_energy_meV_per_magnetic_atom": 1.1, "easy_axis": "c", "direction_is_clear_of_the_k_point_error": true, "orbital_moments_μB": {"spins along c": {"V": -0.105, "Ni": -0.005}, "spins along a": {"V": -0.112, "Ni": 0.021}}}, "structure": {"cell": {"a": 3.255, "c": 6.464}, "sites": [["Hf", "2g", 0, 0, 0.2624], ["V", "1c", 0.5, 0.5, 0], ["Ni", "1d", 0.5, 0.5, 0.5]], "relaxed_in": "r²SCAN", "starting_structure": "a calculated one from the Alexandria database"}, "ground_state": {"method": "r²SCAN", "program": "dft", "energy_above_hull_meV_per_atom": null, "magnetic_order": "antiferromagnetic"}, "notes_on_the_results": {"notes": ["Spin–orbit coupling is added to the collinear state by second variation. In r²SCAN the spin moments within atomic spheres are V ±2.18, Ni ±0.07 μB.", "The easy axis is c. Spins at right angles to it, along a, cost 1.12 meV per magnetic atom more, so K = 2.63 MJ/m³, to within about 0.12 from the k-points and how they are summed.", "In meV per magnetic atom, the energy along a less that along c is made of +1.02 from spin–orbit coupling in second variation with smearing, +0.08 from removing the smearing and +0.02 from the dipolar fields between the atoms (without a sample's shape). Half the change in each element's spin–orbit energy is Hf +1.07, V −0.01, Ni −0.13. That splits what two elements cause together equally between them, and would add up to the first part if second order were exact.", "Orbital moments are means over a site's atoms, projected on orthogonalised (Löwdin) atomic orbitals, in second variation, and positive where parallel to the atom's spin.", "The dipolar part is summed over the spin density of the run without spin–orbit coupling. It leaves out each atom's field on itself, taking an atom to be all the points that lie nearest to it.", "In its projected form, r²SCAN sees the spin density only along the direction that is being tested, so a tilt of the spins away from that direction has no exchange field.", "The finest k-mesh has 2,048 points. The directions' energies are summed on it by tetrahedra, which have no smearing but converge more slowly with the k-mesh. The density, the spin and orbital moments and the elements' shares have a Gaussian smearing of 0.1 eV. The PAW data and the cutoff, of 528 eV, are the defaults of the DFT code.", "The remaining notes are on the crystal's structure and ground state.", "The energy above the hull isn't given."]}, "run_times": {"this_property": ["r²SCAN single point (8 atoms, 256 k-points, spin-polarised): 41 s on 4 vCPUs (Intel Xeon).", "NumPy and SciPy, dipolar sum over the spin density: 5 s on 4 vCPUs (Intel Xeon).", "r²SCAN single point with force-theorem magnetic anisotropy, continued from the converged state (8 atoms, 256 k-points, 2,048-point k-mesh for the non-self-consistent bands, spin-polarised): 3.0 min on 4 vCPUs (Intel Xeon).", "Together these used 15 vCPU-minutes."]}}